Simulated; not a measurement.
{"formula": "CeAm3As4", "space_group": "Cmmm", "property": "band gap", "method": {"name": "HSE06, without phonons or spin–orbit coupling", "program": "dft"}, "notes": ["HSE06 exaggerates a metal's splitting of the spins, and can make a half-metal of one that really has no such gap, or no moments.", "The remaining notes are on the crystal's structure and ground state.", "Nearly all the compounds of Am from which the hull is built are copies of like elements' compounds, so a missing competing phase is likelier than usual.", "r²SCAN leaves the 4f electron of trivalent Ce at the Fermi level, which can make an insulator a metal. A partly filled 4f shell has several states in r²SCAN, and a calculation can end in one that is up to 0.1 eV per atom above the lowest.", "A partly filled 5f shell has several states in r²SCAN, and a calculation can end in one that is up to 0.1 eV per atom above the lowest, with another gap and another ranking of the magnetic orders. In our tests, r²SCAN's volumes for metals with moments on americium ran from 4 to 15% too large. In our tests against measurement, r²SCAN bound trivalent americium too weakly, by about 0.8 eV for each Am atom, and tetravalent by 0.4. So it can make americium divalent where it really isn't.", "The ground state's moments on americium are the spins alone, without the orbital moments that spin–orbit coupling brings. In trivalent americium, the usual kind, the orbital moment cancels the spin, so americium may really have no moment.", "r²SCAN+rVV10 can give a metal moments that are too large, or that the real one lacks, and can choose the wrong order."], "caution": "Some of these results are doubtful; see the notes after them.", "structure": {"cell": {"a": 8.393, "b": 11.854, "c": 4.197}, "sites": [["Ce", "2a", 0, 0, 0], ["Am", "2b", 0.5, 0, 0], ["Am", "4f", 0.25, 0.25, 0.5], ["As", "4h", 0.2458, 0, 0.5], ["As", "4i", 0, 0.2479, 0]], "relaxed_in": "r²SCAN+rVV10", "starting_structure": "a guess, made by putting other elements into another crystal's structure, with its cell estimated from like compounds, by learned potentials and a fit to DFT's volumes"}, "values": {"band_gap_eV": 0.0, "gap_of_one_spin_eV": 0.48}, "ground_state": {"method": "r²SCAN+rVV10", "program": "dft", "energy_above_hull_meV_per_atom": 2, "band_gap_eV": 0.0, "magnetic_order": "ferromagnetic"}, "notes_on_the_results": {"notes": ["It is a half-metal in HSE06: the minority spin has a gap of 0.48 eV, with the Fermi level about 0.3 eV above the gap's lower edge.", "HSE06's state is the lower of two that were found with the d or f orbitals filled differently, by 87 meV per atom.", "The moments change markedly in HSE06: one on Ce is 0.95 μB, against 0.08 μB in r²SCAN+rVV10.", "In r²SCAN+rVV10 it is a half-metal too.", "The remaining notes are on the crystal's structure and ground state.", "Spin–orbit coupling, which is left out, splits the 5f bands of americium, and DFT can miss strong correlation in them, so the real states at the Fermi level may be quite different."], "on_the_method": {"known_error": "In our tests HSE06 and r²SCAN disagreed on which magnets are half-metals, as on Co₂MnSi and Co₂FeSi, and we have no test of one spin's gap against measurement."}}, "run_times": {"this_property": ["HSE06 single point with band energies, 2 runs (8 atoms, 105 k-points, bands at 15 k-points, spin-polarised): 31 to 52 min each on 16 vCPUs (Intel Xeon).", "PBEsol+U single point, 3 runs (8 atoms, 12 k-points, spin-polarised): 18 to 20 s each on 4 vCPUs (Intel Xeon), summing to 57 s.", "PBEsol+U search for the lowest filling of the orbitals (8 atoms, 12 k-points, spin-polarised, light settings): 8.8 min on 4 vCPUs (Intel Xeon).", "Together these used 23 vCPU-hours."]}}